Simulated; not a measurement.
{"material": "Mg(0001) on SiC(11−20) (4H structure)", "family": "metal films on covalent crystals", "design": {"metal": "Mg(0001)", "substrate": "4H-SiC(11-20)"}, "interface": "Mg(0001) on SiC(11−20) (4H structure)", "metal_structure": "hcp", "model": "A clean film on a clean face, at 0 K. It is strained to a common cell with at least six of its atoms to a layer, and never to a smaller one or a multiple of that, even where the two lattices match, so it usually meets the face at many different sites. The work of adhesion is the work to part them, or twice the metal's surface energy if that is less. The contact angle follows from it by the Young–Dupré equation.", "method": "r²SCAN+rVV10 with PAW at 450 eV, in the DFT code. The learned potential PET-MAD searched for the face's reconstruction and the film's placing, and DFT relaxed the lowest that it found, with the ceramic's lower half held and the film's outer layers rigid. There is no dipole correction. Each material's crystal and surface energy, and an insulator's band edges, were calculated once beforehand, and aren't among this design's timed runs.", "check_against_measurements": {"summary": "This method failed its check. The work of adhesion was compared with published wetting, mostly read at second hand. Nearly all is of liquid drops, whose works were divided by 0.78, the median ratio of the liquids' measured tensions to the calculated surface energies. On 27 pairs, changes were 0.65 J/m² off, where 0.45 was allowed and predicting none gives 0.61, and the values were 0.7 J/m² too high on average, perhaps because the measured faces were oxidised. Changes of metal on one crystal were 0.44 off, against 0.70, and changes of crystal 0.92, against 0.36. The angle was not scored, and the height and the barrier are unchecked. Only six of the listed crystals were compared, and no film of Sb, Bi or a compound.", "properties": {}}, "work_of_adhesion_J_per_m2": 1.33, "work_to_part_J_per_m2": 2.14, "work_to_part_before_sides_relax_J_per_m2": 2.62, "work_to_part_by_PET_MAD_J_per_m2": 1.97, "given_back_as_sides_relax_J_per_m2": {"film": 0.07, "ceramic": 0.41}, "contact_angle_degrees": 0, "metal_surface_energy_J_per_m2": 0.66, "ceramic_surface_energy_mean_of_both_faces_J_per_m2": 3.26, "first_layer_above_highest_ceramic_atom_angstrom": 1.91, "first_layer_to_nearest_ceramic_atom": {"Mg–Si": {"least_angstrom": 2.67, "mean_angstrom": 2.76, "film_atoms": 6, "film_atoms_near_the_least": 6, "near_means_within_angstrom": 0.35}, "Mg–C": {"least_angstrom": 2.19, "mean_angstrom": 2.33, "film_atoms": 6, "film_atoms_near_the_least": 5, "near_means_within_angstrom": 0.35}}, "in_the_top_angstrom_of_a_cell_of_the_bare_face": "4 C and 4 Si", "area_angstrom2": 53.6, "film_principal_strains": [0.0539, -0.0343], "angle_as_laid_between_film_shortest_in_plane_bond_and_face_shortest_repeat_degrees": 32.2, "k_mesh": [5, 3, 1], "electron_barrier_with_HSE06_edges_eV": 1.57, "ceramic_HSE06_gap_on_its_mesh_eV": 3.14, "barrier_range_over_the_middle_atoms_eV": 0.19, "barrier_definition": "The bulk's HSE06 conduction edge, lined up on the electrostatic potential at the slab's middle atoms, less the slab's r²SCAN+rVV10 Fermi level. The range is the span of those atoms' line-ups. That span is between single sites of a thin, relaxed slab, and isn't the mean's error. In 173 test designs the innermost atoms alone moved the mean by at most about 0.25 eV.", "bulk_HSE06_and_r2SCAN_edges_seconds_on_16_CPUs": 20, "crystals": ["SiC is indexed in P63mc, with a = 3.075 Å, c = 10.067 Å, as DFT relaxed it. It started from the Materials Project's entry mp-11714, which PET-MAD relaxed first."], "structure_relaxed_by_PET_MAD": {"cell_angstrom": [[5.326, 0.0, 0.0], [0.0, 10.067, 0.0], [0.0, 0.0, 28.433]], "elements": ["Si", "Si", "Si", "Si", "C", "C", "C", "C", "Si", "Si", "Si", "Si", "C", "C", "C", "C", "Si", "Si", "Si", "Si", "C", "C", "C", "C", "Si", "Si", "Si", "C", "C", "C", "Si", "C", "Si", "Si", "Si", "Si", "C", "C", "C", "C", "Si", "Si", "C", "C", "Si", "Si", "C", "C", "Mg", "Mg", "Mg", "Mg", "Mg", "Mg", "Mg", "Mg", "Mg", "Mg", "Mg", "Mg", "Mg", "Mg", "Mg", "Mg", "Mg", "Mg", "Mg", "Mg", "Mg", "Mg", "Mg", "Mg"], "positions_angstrom": [[2.496, 9.962, 5.727], [2.832, 4.929, 5.728], [4.251, 7.463, 5.771], [1.077, 2.43, 5.772], [2.67, 8.221, 5.5], [2.658, 3.188, 5.5], [4.407, 5.729, 5.589], [0.92, 0.696, 5.589], [5.321, 0.018, 7.027], [0.006, 5.052, 7.027], [1.783, 7.565, 6.996], [3.544, 2.532, 6.996], [0.022, 8.208, 7.049], [5.305, 3.175, 7.049], [1.762, 5.681, 7.034], [3.565, 0.648, 7.034], [2.663, -0.0, 8.603], [2.663, 5.033, 8.603], [4.438, 7.549, 8.603], [0.888, 2.516, 8.603], [2.663, 8.18, 8.603], [2.663, 3.146, 8.603], [4.438, 5.656, 8.603], [0.888, 0.623, 8.603], [0.003, 0.004, 10.14], [-0.002, 5.037, 10.139], [1.779, 7.544, 10.134], [0.006, 8.182, 10.143], [-0.007, 3.148, 10.143], [1.775, 5.654, 10.137], [3.547, 2.51, 10.135], [3.551, 0.62, 10.137], [2.67, -0.003, 11.707], [2.656, 5.031, 11.708], [4.454, 7.557, 11.701], [0.872, 2.524, 11.702], [2.68, 8.184, 11.676], [2.645, 3.151, 11.675], [4.418, 5.669, 11.677], [0.907, 0.635, 11.68], [5.294, 10.047, 13.162], [0.032, 5.011, 13.155], [0.01, 8.188, 13.25], [5.312, 3.156, 13.249], [1.729, 7.494, 13.129], [3.594, 2.459, 13.13], [1.749, 5.662, 13.177], [3.576, 0.626, 13.178], [1.443, 5.742, 15.349], [4.027, 4.005, 15.303], [1.309, 9.052, 15.309], [4.036, 7.308, 14.839], [1.282, 12.326, 14.843], [3.886, 10.792, 15.353], [1.986, 7.399, 17.828], [4.629, 5.743, 17.772], [1.965, 10.76, 17.789], [4.625, 9.022, 17.763], [1.974, 3.977, 17.748], [4.667, 12.422, 17.819], [1.274, 5.711, 20.37], [3.937, 4.033, 20.37], [1.274, 9.066, 20.37], [3.937, 7.388, 20.37], [1.274, 12.422, 20.37], [3.937, 10.744, 20.37], [2.162, 7.388, 22.933], [4.824, 5.711, 22.933], [2.162, 10.744, 22.933], [4.824, 9.066, 22.933], [2.162, 4.033, 22.933], [4.824, 12.422, 22.933]]}, "structure_relaxed_by_DFT": {"cell_angstrom": [[5.326, 0.0, 0.0], [0.0, 10.067, 0.0], [0.0, 0.0, 28.433]], "elements": ["Si", "Si", "Si", "Si", "C", "C", "C", "C", "Si", "Si", "Si", "Si", "C", "C", "C", "C", "Si", "Si", "Si", "Si", "C", "C", "C", "C", "Si", "Si", "Si", "C", "C", "C", "Si", "C", "Si", "Si", "Si", "Si", "C", "C", "C", "C", "Si", "Si", "C", "C", "Si", "Si", "C", "C", "Mg", "Mg", "Mg", "Mg", "Mg", "Mg", "Mg", "Mg", "Mg", "Mg", "Mg", "Mg", "Mg", "Mg", "Mg", "Mg", "Mg", "Mg", "Mg", "Mg", "Mg", "Mg", "Mg", "Mg"], "positions_angstrom": [[2.496, 9.962, 5.727], [2.832, 4.929, 5.728], [4.251, 7.463, 5.771], [1.077, 2.43, 5.772], [2.67, 8.221, 5.5], [2.658, 3.188, 5.5], [4.407, 5.729, 5.589], [0.92, 0.696, 5.589], [5.321, 0.018, 7.027], [0.006, 5.052, 7.027], [1.783, 7.565, 6.996], [3.544, 2.532, 6.996], [0.022, 8.208, 7.049], [5.305, 3.175, 7.049], [1.762, 5.681, 7.034], [3.565, 0.648, 7.034], [2.663, -0.0, 8.603], [2.663, 5.033, 8.603], [4.438, 7.549, 8.603], [0.888, 2.516, 8.603], [2.663, 8.18, 8.603], [2.663, 3.146, 8.603], [4.438, 5.656, 8.603], [0.888, 0.623, 8.603], [0.004, 0.006, 10.137], [-0.005, 5.038, 10.136], [1.78, 7.547, 10.131], [0.009, 8.185, 10.141], [-0.011, 3.152, 10.141], [1.77, 5.657, 10.128], [3.543, 2.513, 10.131], [3.554, 0.624, 10.128], [2.671, -0.002, 11.691], [2.652, 5.03, 11.691], [4.451, 7.562, 11.698], [0.872, 2.527, 11.697], [2.682, 8.187, 11.664], [2.64, 3.154, 11.662], [4.413, 5.675, 11.665], [0.91, 0.641, 11.665], [5.301, 10.056, 13.153], [0.026, 5.019, 13.143], [0.016, 8.192, 13.24], [5.305, 3.16, 13.242], [1.737, 7.498, 13.128], [3.579, 2.463, 13.128], [1.744, 5.663, 13.152], [3.582, 0.629, 13.148], [1.473, 5.692, 15.328], [4.04, 3.988, 15.276], [1.291, 9.064, 15.281], [4.044, 7.34, 14.857], [1.274, 12.334, 14.852], [3.865, 10.746, 15.339], [2.02, 7.386, 17.792], [4.659, 5.732, 17.744], [1.998, 10.753, 17.782], [4.654, 9.001, 17.745], [2.003, 3.972, 17.744], [4.71, 12.417, 17.79], [1.273, 5.703, 20.323], [3.936, 4.026, 20.323], [1.273, 9.059, 20.323], [3.936, 7.381, 20.323], [1.273, 12.414, 20.323], [3.936, 10.737, 20.323], [2.161, 7.381, 22.886], [4.824, 5.703, 22.886], [2.161, 10.737, 22.886], [4.824, 9.059, 22.886], [2.161, 4.026, 22.886], [4.824, 12.414, 22.886]]}, "work_of_adhesion_is_capped": "The calculated work to part is larger than the metal's own work of cohesion, so the work of adhesion is the latter. The work to part is the interface's, and a margin of under about 0.1 J/m² doesn't settle which would break first.", "run_times": ["search of a film's placings with PET-MAD (72 atoms): 34 s on 16 vCPUs (AMD EPYC).", "r²SCAN+rVV10 relaxation of a slab, 5 runs (24 to 72 atoms): 28 to 106 s each on 16 vCPUs (AMD EPYC, Intel Xeon).", "r²SCAN+rVV10 levels of a slab (72 atoms): 55 s on 16 vCPUs (AMD EPYC)."]}